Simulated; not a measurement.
{"formula": "Fe3Pt", "space_group": "I4/mmm", "property": "Bader charges", "method": {"name": "r²SCAN, with Bader's analysis of the density", "program": "our DFT code", "known_error": "In our tests on over 100 crystals, our DFT code's and VASP's mean charges of an element differed by 0.01 e in the median, and by about 0.3 e at most, in perchlorates, where our DFT code's match a calculation with all the electrons."}, "notes": ["Sites are numbered by element in the order of the structure's list, and are given only where an element's atoms differ by 0.05 e or more.", "A Bader charge is not an oxidation state: in a salt it's usually smaller, and in an alloy it also counts how the atoms share the space.", "Our own script averages the atoms' charges, and gives any maximum of the density on a bond between two like atoms of a non-metal or metalloid to those atoms.", "Electrons between the atoms, as in an electride, count as an atom's unless the density has a maximum there.", "The values leave out spin–orbit coupling.", "The remaining notes are on the crystal's structure and ground state.", "r²SCAN puts the magnetic metals Cr, Fe and Co too low in energy beside many of their compounds, so one that has been made can seem unstable, most of all where that element is among its competing phases.", "r²SCAN can give a metal moments that are too large, or that the real one lacks, and can choose the wrong order."], "caution": "The crystal's structure or ground state is in some doubt; see the notes after the results.", "structure": {"cell": {"a": 3.618, "c": 8.023}, "sites": [["Fe", "2a", 0, 0, 0], ["Fe", "4d", 0, 0.5, 0.25], ["Pt", "2b", 0, 0, 0.5]], "relaxed_in": "r²SCAN", "starting_structure": "a calculated one from the Open Quantum Materials Database"}, "values": {"mean_charges_e": {"Fe": 0.43, "Pt": -1.28}, "charges_of_unlike_sites_e": {"Fe1": 0.51, "Fe2": 0.38}, "mean_basin_volumes_Å3": {"Fe": 11.1, "Pt": 19.2}}, "ground_state": {"method": "r²SCAN", "program": "our DFT code", "energy_above_hull_meV_per_atom": 49, "magnetic_order": "ferromagnetic"}, "notes_on_the_results": {"notes": ["The remaining notes are on the crystal's structure and ground state.", "The crystal lies 49 meV per atom above another structure of this formula, one from Alexandria in space group Pm-3n."]}, "run_times": {"this_property": ["Our DFT code, r²SCAN single point with Bader charges (4 atoms, 3,888 k-points, spin-polarised): 65 s on 4 vCPUs (AMD EPYC)."]}}